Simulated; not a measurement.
{"formula": "SrFe2(SeO3)4", "space_group": "P2/m", "property": "magnetic ground state among collinear orders", "method": {"name": "r²SCAN+U (U = 2.5 eV on Fe)", "program": "dft", "known_error": "On oxides and halides with a U in our tests, it told rightly whether a magnet has a net moment or is an antiferromagnet in 158 of 184, missed measured ordered moments by 0.3 μB on average, and gave an order to 10 of 11 that really have none. Its competing phases and elements may have used one too. Put on one zero, their energies agreed within 0.13 meV per atom in nine of ten, but about one magnetic run in fifty ended in another state."}, "notes": ["The moments are spins alone, and a site's is that within a sphere whose radius is about 0.4 of its atom's shortest bond.", "A label such as Fe1 counts that element's sites, in the structure's order.", "In our tests on oxides, the gap in r²SCAN with a U missed measured ones by 0.5 eV on average, and was about as often too wide as too narrow."], "caution": "Some of these results are doubtful; see the notes after them.", "structure": {"cell": {"a": 7.109, "b": 5.403, "c": 7.184, "beta": 91.5}, "sites": [["Sr", "1a", 0, 0, 0], ["Fe", "1c", 0, 0, 0.5], ["Fe", "1e", 0.5, 0.5, 0], ["Se", "2m", 0.4114, 0, 0.7789], ["Se", "2n", 0.2066, 0.5, 0.3909], ["O", "2m", 0.269, 0, 0.5873], ["O", "2n", 0.3942, 0.5, 0.254], ["O", "4o", 0.0727, 0.2567, 0.3063], ["O", "4o", 0.3173, 0.234, 0.9103]], "relaxed_in": "r²SCAN+U (U = 2.5 eV on Fe)", "starting_structure": "a calculated one from the Materials Project"}, "values": {"magnetic_order": "antiferromagnetic", "kind_of_order_is_decided_in_this_method": true, "net_moment_μB_per_formula_unit": 0.0, "site_moments_μB": {"Fe1": [4.01, -4.01], "Fe2": [4.02, -4.02], "O1": [0.07, -0.07], "O2": [0.07, -0.07], "O3": [0.08, -0.08], "O4": [0.07, -0.07]}, "list_of_orders": [{"order": "the ground state's order (spins opposed in all of the Fe1–Fe1 pairs at 5.40 Å, half of the Fe1–Fe2 pairs at 5.67 Å, half at 5.79 Å, none of the Fe1–Fe1 pairs at 7.11 Å and all at 7.18 Å)", "energy_meV_per_magnetic_atom": -11.2}, {"order": "spins opposed in all of the Fe1–Fe1 pairs at 5.40 Å, half of the Fe1–Fe2 pairs at 5.67 Å, half at 5.79 Å, none of the Fe1–Fe1 pairs at 7.11 Å and none at 7.18 Å", "energy_meV_per_magnetic_atom": -11.2}, {"order": "spins opposed in all of the Fe1–Fe1 pairs at 5.40 Å, half of the Fe1–Fe2 pairs at 5.67 Å, half at 5.79 Å, all of the Fe1–Fe1 pairs at 7.11 Å and all at 7.18 Å", "energy_meV_per_magnetic_atom": -11.2}, {"order": "parallel spins", "energy_meV_per_magnetic_atom": 0}]}, "ground_state": {"method": "r²SCAN+U", "program": "dft", "energy_above_hull_meV_per_atom": 5}, "notes_on_the_results": {"notes": ["By their coarse meshes of k-points, the list's energies can be several meV off.", "Spins are opposed in all of the Fe1–Fe1 pairs at 5.40 Å and in all of the Fe2–Fe2 pairs at 5.40 Å. The spins form alternating (011) layers, 4.3 Å apart.", "This is the lowest state found from 11 collinear starts. The list's distances and energies, per Fe, are from rougher runs with fewer k-points, on the structure relaxed from parallel spins. With the full k-points, and relaxed only where that promised a gain, this state lies 11.2 meV per Fe below parallel spins. Relaxing this order promised next to no gain, so its structure is the one to which the parallel start relaxed. The list leaves out further states, from −11.1 up."]}}